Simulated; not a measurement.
{"formula": "SrHfS3", "space_group": "Pnma", "property": "point defect", "of": {"defect": "S vacancy", "site": ["S", "4c", 0.4823, 0.25, 0.5941]}, "method": {"name": "DD-RSH-CAM supercell at one k-point, with the atoms held where r²SCAN left them after a search in PBEsol, and corrected for its size", "program": "VASP 6.6.1, with our DFT code for the band gap and the permittivities, and pydefect 0.10.1 for the correction", "known_error": "Seven anion vacancies' levels were 0.2 eV from measured ones on average."}, "notes": ["A shallow level's depth isn't the hybrid's own, since the model takes its mass and permittivity from the study in r²SCAN.", "The remaining notes are on the crystal's structure and ground state.", "The gap in r²SCAN is typically 20 to 30% too narrow, by our tests.", "With spin–orbit coupling a gap in r²SCAN is usually too narrow, so it needn't be nearer the real one than the gap without."], "caution": "Some of these results are doubtful; see the notes after them.", "structure": {"cell": {"a": 7.088, "b": 9.746, "c": 6.741}, "sites": [["Sr", "4c", 0.0768, 0.25, 0.4768], ["Hf", "4a", 0, 0, 0], ["S", "4c", 0.4823, 0.25, 0.5941], ["S", "8d", 0.1981, 0.548, 0.694]], "relaxed_in": "r²SCAN", "starting_structure": "a calculated one from the Materials Project"}, "values": {"host_band_gap_eV": 2.59, "stable_charges": [2, 1, 0], "further_charges_may_be_stable": true, "transition_levels": [{"charges": "+2/+1", "above_valence_band_eV": 2.57, "below_conduction_band_eV": 0.02, "kind": "shallow donor"}, {"charges": "+1/0", "above_valence_band_eV": 2.59, "below_conduction_band_eV": 0.0, "kind": "shallow donor"}]}, "ground_state": {"method": "r²SCAN", "program": "our DFT code", "energy_above_hull_meV_per_atom": 7, "magnetic_order": "none"}, "notes_on_the_results": {"notes": ["Charges from +2 to 0 were calculated, in a supercell of 60 atoms whose images lie 9.8 Å apart. There, at one mean-value k-point, away from Γ, VASP relaxed six defect structures with PBEsol, and then, with r²SCAN, the best at each charge that the defect held. A relaxation stops, often at its first step in the second functional, once it is predicted to gain under 4 meV more in the first or 8 meV in the second, and that gain is counted. One that runs out of steps may have up to 50 meV left. The size correction (after Kumagai and Oba) uses a static permittivity of 36 to 40 by axis. Of two sites it is on the one that is lowest at a charge of +2, by 0.27 eV in PBEsol. Its other charges were started only there, and on another site its levels may differ.", "VASP then ran DD-RSH-CAM on two of the defect's structures and on the perfect cell, with the atoms held. Those are the states that were stable in r²SCAN or might become so, and the hybrid hasn't tested any other charge. The valence-band top is the perfect cell's highest level, moved by r²SCAN's step from its k-point to the true top, and the gap of 2.6 eV is DD-RSH-CAM's by our DFT code. These values leave out spin–orbit coupling, which narrows the ground state's gap by 0.11 eV. DD-RSH-CAM's share of exact exchange falls from 100% at short range to 14% at long range, which is the inverse of the crystal's electronic permittivity, and is half way between at 0.4 Å. Where a band edge is made of d levels whose shell isn't full, DD-RSH-CAM's gap can be far too wide: by 1 to 3 eV in the monoxides from MnO to NiO (Liu et al., 2020, J. Phys.: Condens. Matter 32, 015502). In our tests it is 0.7 eV too wide in TiO₂, whose shell is empty, and in LiCoO₂, whose cobalt has no moment, it is 6.5 eV where HSE06 gives 4.2.", "As the Fermi level rises through the gap, the defect's charge goes from +2 to +1, then 0. (+2/+1) is shallow: no deeper state of its electron was found, and a hydrogen-like model with a calculated band mass of 0.45 free-electron masses binds it by roughly 0.017 eV. (+1/0) is shallow: no deeper state of its electron was found, and a hydrogen-like model with a calculated band mass of 0.45 free-electron masses binds it by under 0.01 eV. No negative state was found to be stable in the gap.", "Counting from the valence-band top, the study from r²SCAN's energies, in HSE06's gap of 2.3 eV, has (+2/+1) shallow, about 0.017 eV from the conduction-band bottom by a hydrogen-like model; (+1/0) shallow, under 0.01 eV from the conduction-band bottom by a hydrogen-like model.", "At a charge of +2, its 2 nearest Hf (at first 2.52 Å away) move about 0.3 Å outwards, and its 2 nearest Sr (at first 2.97 Å away) move about 0.1 Å outwards.", "In DD-RSH-CAM some of the charge is in a band at a charge of +1, so that state is left out.", "No run was made at a negative charge, since the search stops where PBEsol shows no level of the defect's own for more electrons, so such a state isn't ruled out.", "These further numbers aren't settled. A state at a charge of +1 isn't counted, since some of the charge is in a band. If it is counted, then by DD-RSH-CAM's own states, at +2 and +1, (+2/+1) lies 0.06 eV inside the conduction band. The energy of so spread an electron depends on the cell. At its one k-point, the perfect crystal's lowest empty level lies 0.39 eV above the conduction-band bottom, and the electron gains up to 0.22 eV by exchange with itself.", "The remaining notes are on the crystal's structure and ground state.", "The crystal lies 7 meV per atom above another structure of this formula, one from OQMD in space group Pnma too but with its atoms arranged differently."]}, "run_times": {"this_property": ["Our DFT code, r²SCAN DFPT permittivity and Born charges with their ground state (20 atoms, 36 k-points, further k-points of its own for the field's response): 2.1 min on 16 vCPUs (AMD EPYC).", "Our DFT code, RPA@r²SCAN dielectric matrix at one q-point with its ground state (20 atoms, 2 k-points, 1,942 empty bands, 150 eV screening cutoff): 1.7 min on 16 vCPUs (Intel Xeon).", "Our DFT code, DD-RSH-CAM single point (20 atoms, 24 k-points): 2.7 min on 16 vCPUs (AMD EPYC).", "Our DFT code, DD-RSH-CAM's screened stand-in single point with band energies (20 atoms, 24 k-points, bands at 5 k-points): 4.5 min on 16 vCPUs (AMD EPYC).", "Our DFT code, r²SCAN single point (20 atoms, 24 k-points): 33 s on 4 vCPUs (AMD EPYC).", "Our DFT code, HSE06 single point with band energies (20 atoms, 24 k-points, bands at 5 k-points): 4.3 min on 16 vCPUs (AMD EPYC).", "Our DFT code, r²SCAN single point with band energies (20 atoms, 54 k-points, bands at 4 k-points): 37 s on 4 vCPUs (AMD EPYC).", "Our DFT code, r²SCAN DFPT Γ-point phonons, permittivity and Born charges with their ground state (20 atoms, 36 k-points, further k-points of its own for the field's response): 3.1 min on 16 vCPUs (AMD EPYC).", "pydefect, finite-size charge corrections, 7 runs: 2 s each on 4 vCPUs, summing to 14 s.", "Its runs, timed or not, include those on the perfect crystal, and the semilocal search for the defect's structures."]}}